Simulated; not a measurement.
{"formula": "LaCrOSe2", "space_group": "C2/m", "property": "magnetic ground state among collinear orders", "method": {"name": "r²SCAN", "program": "dft", "known_error": "On metals of V to Ni other than oxides and halides in our tests, it told rightly whether a magnet has a net moment or is an antiferromagnet in 82 of 96, made strong magnets' net moments 14% too large on average, and gave moments to 13 of 22 that have no magnetic order. Its competing phases and elements may have used any of our builds. Put on one zero, their energies agreed within 0.13 meV per atom in nine of ten, but about one magnetic run in fifty ended in another state."}, "notes": ["The moments are spins alone, and a site's is that within a sphere whose radius is about 0.4 of its atom's shortest bond.", "A label such as Cr1 counts that element's sites, in the structure's order.", "Plain r²SCAN's moments in the antiferromagnetic metals that we tested were about right where the measured ones are large, but 1 to 2 μB too high where those are about 2 μB or less. Plain r²SCAN also gives moments, small or large, to many metals that have no magnetic order."], "caution": "Some of these results are doubtful; see the notes after them.", "structure": {"cell": {"a": 11.832, "b": 3.889, "c": 8.331, "beta": 89.87}, "sites": [["La", "4i", 0.2279, 0, 0.3043], ["Cr", "2a", 0, 0, 0], ["Cr", "2d", 0, 0.5, 0.5], ["O", "4i", 0.3362, 0, 0.5567], ["Se", "4i", 0.0452, 0, 0.6975], ["Se", "4i", 0.3621, 0, 0.9717]], "relaxed_in": "r²SCAN", "starting_structure": "a calculated one from the Materials Project"}, "values": {"magnetic_order": "antiferromagnetic", "kind_of_order_is_decided_in_this_method": false, "net_moment_μB_per_formula_unit": 0.0, "site_moments_μB": {"Cr1": [2.95, -2.95], "Cr2": [2.5, -2.5], "Se1": [0.08, -0.08], "Se2": [0.06, -0.06]}, "list_of_orders": [{"order": "the ground state's order (spins opposed in none of the Cr1–Cr1 pairs at 3.89 Å, none of the Cr1–Cr2 pairs at 4.60 Å and all of the Cr1–Cr1 pairs at 6.23 Å)", "energy_meV_per_magnetic_atom": -3.8}, {"order": "parallel spins", "energy_meV_per_magnetic_atom": 0}, {"order": "spins opposed in none of the Cr1–Cr1 pairs at 3.89 Å, half of the Cr1–Cr2 pairs at 4.60 Å and all of the Cr1–Cr1 pairs at 6.23 Å", "energy_meV_per_magnetic_atom": 5.8}, {"order": "spins opposed in all of the Cr1–Cr1 pairs at 3.89 Å, half of the Cr1–Cr2 pairs at 4.60 Å and half of the Cr1–Cr1 pairs at 6.23 Å", "energy_meV_per_magnetic_atom": 35}]}, "ground_state": {"method": "r²SCAN", "program": "dft", "energy_above_hull_meV_per_atom": 8}, "notes_on_the_results": {"notes": ["By their coarse meshes of k-points, the list's energies can be several meV off.", "The crystal lies 8 meV per atom above another structure of this formula, one from the Materials Project in space group Pnma.", "The magnetic order is undecided, since the lowest states are too close to rank with confidence. One of them has a net moment of 3.0 μB per formula unit, and the values are for another. Spins are parallel out to 4.60 Å, and opposed in all of the Cr1–Cr1 pairs at 6.23 Å and in all of the Cr2–Cr2 pairs at 6.23 Å. The spins form alternating (100) layers, 5.9 Å apart.", "This is the lowest state found from ten collinear starts. The list's distances and energies, per Cr, are from rougher runs with fewer k-points, on the structure relaxed from parallel spins. With the full k-points, and relaxed only where that promised a gain, this state lies 4.0 meV per Cr below parallel spins. Relaxing this order promised next to no gain, so its structure is the one to which the parallel start relaxed. The list leaves out further states, from +9.7 up.", "The ground state's bands, in r²SCAN, touch or overlap only slightly, and that functional can close a real gap."]}}